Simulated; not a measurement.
{"material": "CaZrO₃/PbZrO₃ on CaZrO₃(001)", "family": "junctions of perovskite oxides", "design": {"substrate": "CaZrO3", "face": "001", "first": "CaZrO3", "second": "PbZrO3"}, "junction": "CaZrO₃/PbZrO₃ on CaZrO₃(001)", "structure": "perovskite", "substrate": "CaZrO₃", "face": "(001)", "method": {"program": "dft", "version": "0.2.0 for most permittivities and relaxations of superlattices", "settings": "PAW at 520 eV. Each layer is relaxed in r²SCAN as a strained bulk crystal. Its band edges are those of a dielectric-dependent hybrid, which is PBE0 with its share of exact exchange set once to the inverse of the layer's electronic permittivity in r²SCAN. r²SCAN adds the shifts from a finer k-mesh and from spin–orbit coupling. The potentials at the atoms of an r²SCAN superlattice line up the two layers, whose middles are held while the interfaces relax, and the barriers are the mean of its two interfaces'."}, "check_against_measurements": {"summary": "The barrier for holes was compared with five measured junctions (Schafranek et al., 2011; Treske et al., 2015; Baniecki et al., 2017; Kim et al., 2019; Hoffmann et al., 2026), which are too few for a verdict. Two of the five are photoemission values that their authors think 0.3 and 0.4 eV too small, and two more junctions were left out since laboratories disagree. Its mean error was 0.58 eV in a value, more than the measured values' mean size of 0.34 eV, and 0.43 eV in a change between two junctions, which beats predicting no change (0.73 eV) only through one of the five. Two barriers calculated as 1.1 eV were measured as 0.16 and 0.30 eV, and one calculated as −0.54 eV as 0.15 eV. HSE06, which hadn't been chosen beforehand, did better on the same five, with 0.37 eV in a value and 0.16 eV in a change. The barrier for electrons did worse than predicting no change, with a mean error of 1.2 eV on six junctions, whose values were derived from valence offsets and gaps, or from tunnelling fits that their authors call underestimates (Kim et al., 2017 and 2019; Cho et al., 2021). Alloys and the gaps are unchecked.", "properties": {"barrier for holes": {"bar": "missed, with too few cases, an error in a change of 0.43 eV, against a bar of 0.35 and 0.73 for predicting no change, and an error in a value of 0.58 eV, against a bar of 0.17", "least_change_taken_as_resolved": "0.75 eV"}}, "failed": {"barrier for electrons": "an error in a change of 0.83 eV, against a bar of 0.13 and 0.27 for predicting no change"}}, "warnings": "An alloy is one small ordered cell, the interfaces are undoped, and the atoms don't vibrate. Whether a layer could be grown, or would relax its strain, separate or take another structure, is untested. Each bulk layer keeps a centre of inversion, so a ferroelectric is calculated unpolarised. The superlattice's free planes can polarise. In five junctions with a titanate, barring their moves in the plane changed the r²SCAN line-up by up to 0.05 eV. Relaxed in the DFT code's r²SCAN, eleven alloys' lattice constants lay from 0.1% below to 0.8% above the interpolated ones, so an alloy's strains can be out by that much. Two B cations in equal amounts are in rock-salt order, whose gap may be far from a random alloy's. The layers share an AO plane at one interface and a BO₂ plane at the other, and the barriers are the mean of the two. Those planes leave no charge even where the cations' valences differ, so any electron gas is left out.", "definitions": "The barrier for electrons is the second layer's conduction edge less the first's, and that for holes is the first's valence edge less the second's. Of the four methods, the last is the result, and the only one that the check against measurements speaks of. The substrate only sets the lattice in the plane. Strain is positive under tension, against a lattice that in an alloy is interpolated linearly between calculated ones.", "barriers_from_the_first_layer_into_the_second_eV": {"r²SCAN": {"electrons": -0.85, "holes": -0.692}, "HSE06": {"electrons": -1.063, "holes": -0.989}, "dielectric-dependent hybrid": {"electrons": -1.256, "holes": -1.281}, "that hybrid with spin–orbit coupling": {"electrons": -1.604, "holes": -1.265}}, "calculated_alignment": "straddling (type I)", "layers": [{"material": "CaZrO₃", "is_an_ordered_model_of_an_alloy": false, "strains_along_the_cell_vectors_in_the_plane_percent": [0.0, 0.0], "principal_strains_in_the_plane_percent": [-0.0, -0.0], "strain_along_the_growth_percent": -0.02, "mean_bonds_A": {"Zr–O": 2.099}, "mean_B_O_B_angles_degrees": {"in the plane": 146.1, "across the plane": 144.3}, "electronic_permittivity_r2scan": 4.26, "share_of_exact_exchange": 0.235, "orbitals_of_the_edges_r2scan": {"valence": {"O 2p": 0.99, "Zr 4p": 0.01}, "conduction": {"O 2p": 0.031, "Zr 4d": 0.968}}, "gap_eV": {"r²SCAN": 4.497, "HSE06": 5.56, "dielectric-dependent hybrid": 6.168, "that hybrid with spin–orbit coupling": 6.155}, "structure_before_relaxing_A": {"symbols": ["O", "O", "O", "O", "O", "O", "O", "O", "O", "O", "O", "O", "Zr", "Zr", "Zr", "Zr", "Ca", "Ca", "Ca", "Ca"], "cell": [[5.671, 0.0, 0.0], [0.0, 5.671, 0.0], [0.0, 0.0, 8.02]], "positions": [[1.275975, 1.559525, -0.2005], [4.111475, 1.275975, 0.2005], [1.559525, 4.395025, -0.2005], [4.395025, 4.111475, 0.2005], [0.28355, 0.0, 2.005], [2.55195, 2.8355, 2.005], [1.275975, 1.559525, 4.2105], [4.111475, 1.275975, 3.8095], [1.559525, 4.395025, 4.2105], [4.395025, 4.111475, 3.8095], [-0.28355, 0.0, 6.015], [3.11905, 2.8355, 6.015], [0.0, 0.0, 0.0], [2.8355, 2.8355, 0.0], [0.0, 0.0, 4.01], [2.8355, 2.8355, 4.01], [2.8355, 0.0, 2.005], [0.0, 2.8355, 2.005], [2.8355, 0.0, 6.015], [0.0, 2.8355, 6.015]]}, "structure_after_relaxing_A": {"symbols": ["O", "O", "O", "O", "O", "O", "O", "O", "O", "O", "O", "O", "Zr", "Zr", "Zr", "Zr", "Ca", "Ca", "Ca", "Ca"], "cell": [[5.671, 0.0, 0.0], [0.0, 5.671, 0.0], [0.0, 0.0, 8.018091]], "positions": [[1.128148, 1.7058, 7.564826], [3.963648, 1.1297, 0.453265], [1.707352, 4.5413, 7.564826], [4.542852, 3.9652, 0.453265], [0.603674, 0.229431, 2.004523], [2.231826, 3.064931, 2.004523], [1.128148, 1.7058, 4.46231], [3.963648, 1.1297, 3.555781], [1.707352, 4.5413, 4.46231], [4.542852, 3.9652, 3.555781], [5.067326, -0.229431, 6.013568], [3.439174, 2.606069, 6.013568], [0.0, 0.0, -0.0], [2.8355, 2.8355, -0.0], [0.0, 0.0, 4.009045], [2.8355, 2.8355, 4.009045], [2.89674, -0.261351, 2.004523], [-0.06124, 2.574149, 2.004523], [2.77426, 0.261351, 6.013568], [0.06124, 3.096851, 6.013568]]}}, {"material": "PbZrO₃", "is_an_ordered_model_of_an_alloy": false, "strains_along_the_cell_vectors_in_the_plane_percent": [-2.99, -2.99], "principal_strains_in_the_plane_percent": [-2.99, -2.99], "strain_along_the_growth_percent": 2.91, "mean_bonds_A": {"Zr–O": 2.092}, "mean_B_O_B_angles_degrees": {"in the plane": 152.7, "across the plane": 163.0}, "electronic_permittivity_r2scan": 5.97, "share_of_exact_exchange": 0.167, "orbitals_of_the_edges_r2scan": {"valence": {"O 2p": 0.751, "Pb 6s": 0.24}, "conduction": {"O 2s": 0.146, "O 2p": 0.083, "Zr 4s": 0.011, "Zr 5s": 0.01, "Zr 4d": 0.054, "Pb 6p": 0.693}}, "gap_eV": {"r²SCAN": 2.956, "HSE06": 3.508, "dielectric-dependent hybrid": 3.631, "that hybrid with spin–orbit coupling": 3.286}, "structure_before_relaxing_A": {"symbols": ["O", "O", "O", "O", "O", "O", "O", "O", "O", "O", "O", "O", "Zr", "Zr", "Zr", "Zr", "Pb", "Pb", "Pb", "Pb"], "cell": [[5.671, 0.0, 0.0], [0.0, 5.671, 0.0], [0.0, 0.0, 8.419134]], "positions": [[1.275975, 1.559525, -0.210491], [4.111475, 1.275975, 0.210491], [1.559525, 4.395025, -0.210491], [4.395025, 4.111475, 0.210491], [0.283533, 0.0, 2.104784], [2.551967, 2.8355, 2.104784], [1.275975, 1.559525, 4.420058], [4.111475, 1.275975, 3.999076], [1.559525, 4.395025, 4.420058], [4.395025, 4.111475, 3.999076], [-0.283533, 0.0, 6.314351], [3.119033, 2.8355, 6.314351], [0.0, 0.0, 0.0], [2.8355, 2.8355, 0.0], [0.0, 0.0, 4.209567], [2.8355, 2.8355, 4.209567], [2.8355, 0.0, 2.104784], [0.0, 2.8355, 2.104784], [2.8355, 0.0, 6.314351], [0.0, 2.8355, 6.314351]]}, "structure_after_relaxing_A": {"symbols": ["O", "O", "O", "O", "O", "O", "O", "O", "O", "O", "O", "O", "Zr", "Zr", "Zr", "Zr", "Pb", "Pb", "Pb", "Pb"], "cell": [[5.671, 0.0, 0.0], [0.0, 5.671, 0.0], [0.0, 0.0, 8.507599]], "positions": [[1.107895, 1.725954, 8.294396], [3.943395, 1.109546, 0.213203], [1.727605, 4.561454, 8.294396], [4.563105, 3.945046, 0.213203], [0.314481, 0.044639, 2.1269], [2.521019, 2.880139, 2.1269], [1.107895, 1.725954, 4.467003], [3.943395, 1.109546, 4.040596], [1.727605, 4.561454, 4.467003], [4.563105, 3.945046, 4.040596], [5.356519, -0.044639, 6.380699], [3.149981, 2.790861, 6.380699], [0.0, 0.0, -0.0], [2.8355, 2.8355, -0.0], [0.0, -0.0, 4.2538], [2.8355, 2.8355, 4.2538], [2.809681, -0.10051, 2.1269], [0.025819, 2.73499, 2.1269], [2.861319, 0.10051, 6.380699], [-0.025819, 2.93601, 6.380699]]}}], "superlattice": {"thicknesses_A": {"CaZrO₃": 22.0, "PbZrO₃": 27.6}, "atoms_held": [1, 3, 6, 8, 11, 14, 17, 20, 23, 26, 29, 31, 34, 36, 39, 42, 45, 48, 51, 53, 56, 59, 63, 66, 70, 73, 76, 79, 82, 85, 89, 92, 95, 98, 102, 105, 108, 111, 115, 118], "structure_before_relaxing_A": {"symbols": ["O", "O", "O", "O", "O", "O", "O", "O", "O", "O", "O", "O", "O", "O", "O", "O", "O", "O", "O", "O", "O", "O", "O", "O", "O", "O", "O", "O", "O", "O", "O", "O", "O", "Zr", "Zr", "Zr", "Zr", "Zr", "Zr", "Zr", "Zr", "Zr", "Zr", "Zr", "Ca", "Ca", "Ca", "Ca", "Ca", "Ca", "Ca", "Ca", "Ca", "Ca", "Ca", "O", "O", "O", "O", "O", "O", "O", "O", "O", "O", "O", "O", "O", "O", "O", "O", "O", "O", "O", "O", "O", "O", "O", "O", "O", "O", "O", "O", "O", "O", "O", "O", "O", "O", "O", "O", "O", "O", "O", "Zr", "Zr", "Zr", "Zr", "Zr", "Zr", "Zr", "Zr", "Zr", "Zr", "Zr", "Zr", "Zr", "Pb", "Pb", "Pb", "Pb", "Pb", "Pb", "Pb", "Pb", "Pb", "Pb", "Pb", "Pb", "Pb"], "cell": [[5.671, 0.0, 0.0], [0.0, 5.671, 0.0], [0.0, 0.0, 49.699447]], "positions": [[1.128148, 1.7058, 49.246182], [1.128148, 1.7058, 7.564826], [1.128148, 1.7058, 15.582917], [3.963648, 1.1297, 8.471356], [3.963648, 1.1297, 16.489447], [1.707352, 4.5413, 49.246182], [1.707352, 4.5413, 7.564826], [1.707352, 4.5413, 15.582917], [4.542852, 3.9652, 8.471356], [4.542852, 3.9652, 16.489447], [0.603674, 0.229431, 2.004523], [0.603674, 0.229431, 10.022614], [0.603674, 0.229431, 18.040705], [2.231826, 3.064931, 2.004523], [2.231826, 3.064931, 10.022614], [2.231826, 3.064931, 18.040705], [1.128148, 1.7058, 4.46231], [1.128148, 1.7058, 12.480401], [1.128148, 1.7058, 20.498492], [3.963648, 1.1297, 3.555781], [3.963648, 1.1297, 11.573872], [3.963648, 1.1297, 19.591963], [1.707352, 4.5413, 4.46231], [1.707352, 4.5413, 12.480401], [1.707352, 4.5413, 20.498492], [4.542852, 3.9652, 3.555781], [4.542852, 3.9652, 11.573872], [4.542852, 3.9652, 19.591963], [5.067326, 5.441569, 6.013568], [5.067326, 5.441569, 14.031659], [3.439174, 2.606069, 6.013568], [3.439174, 2.606069, 14.031659], [3.439174, 2.606069, 22.04975], [0.0, 0.0, 0.0], [0.0, 0.0, 8.018091], [0.0, 0.0, 16.036182], [2.8355, 2.8355, 8.018091], [2.8355, 2.8355, 16.036182], [0.0, 0.0, 4.009045], [0.0, 0.0, 12.027136], [0.0, 0.0, 20.045227], [2.8355, 2.8355, 4.009045], [2.8355, 2.8355, 12.027136], [2.8355, 2.8355, 20.045227], [2.89674, 5.409649, 2.004523], [2.89674, 5.409649, 10.022614], [2.89674, 5.409649, 18.040705], [5.60976, 2.574149, 2.004523], [5.60976, 2.574149, 10.022614], [5.60976, 2.574149, 18.040705], [2.77426, 0.261351, 6.013568], [2.77426, 0.261351, 14.031659], [0.06124, 3.096851, 6.013568], [0.06124, 3.096851, 14.031659], [0.06124, 3.096851, 22.04975], [1.107895, 1.725954, 23.963447], [1.107895, 1.725954, 32.471046], [1.107895, 1.725954, 40.978645], [3.943395, 1.109546, 24.389853], [3.943395, 1.109546, 32.897452], [3.943395, 1.109546, 41.405051], [3.943395, 1.109546, 0.213203], [1.727605, 4.561454, 23.963447], [1.727605, 4.561454, 32.471046], [1.727605, 4.561454, 40.978645], [4.563105, 3.945046, 24.389853], [4.563105, 3.945046, 32.897452], [4.563105, 3.945046, 41.405051], [4.563105, 3.945046, 0.213203], [0.314481, 0.044639, 26.30355], [0.314481, 0.044639, 34.811149], [0.314481, 0.044639, 43.318748], [2.521019, 2.880139, 26.30355], [2.521019, 2.880139, 34.811149], [2.521019, 2.880139, 43.318748], [1.107895, 1.725954, 28.643653], [1.107895, 1.725954, 37.151252], [1.107895, 1.725954, 45.658851], [3.943395, 1.109546, 28.217246], [3.943395, 1.109546, 36.724845], [3.943395, 1.109546, 45.232444], [1.727605, 4.561454, 28.643653], [1.727605, 4.561454, 37.151252], [1.727605, 4.561454, 45.658851], [4.563105, 3.945046, 28.217246], [4.563105, 3.945046, 36.724845], [4.563105, 3.945046, 45.232444], [5.356519, 5.626361, 22.04975], [5.356519, 5.626361, 30.557349], [5.356519, 5.626361, 39.064948], [5.356519, 5.626361, 47.572547], [3.149981, 2.790861, 30.557349], [3.149981, 2.790861, 39.064948], [3.149981, 2.790861, 47.572547], [0.0, 0.0, 24.17665], [0.0, 0.0, 32.684249], [0.0, 0.0, 41.191848], [2.8355, 2.8355, 24.17665], [2.8355, 2.8355, 32.684249], [2.8355, 2.8355, 41.191848], [2.8355, 2.8355, -0.0], [0.0, 0.0, 28.43045], [0.0, 0.0, 36.938049], [0.0, 0.0, 45.445648], [2.8355, 2.8355, 28.43045], [2.8355, 2.8355, 36.938049], [2.8355, 2.8355, 45.445648], [2.809681, 5.57049, 26.30355], [2.809681, 5.57049, 34.811149], [2.809681, 5.57049, 43.318748], [0.025819, 2.73499, 26.30355], [0.025819, 2.73499, 34.811149], [0.025819, 2.73499, 43.318748], [2.861319, 0.10051, 22.04975], [2.861319, 0.10051, 30.557349], [2.861319, 0.10051, 39.064948], [2.861319, 0.10051, 47.572547], [5.645181, 2.93601, 30.557349], [5.645181, 2.93601, 39.064948], [5.645181, 2.93601, 47.572547]]}, "structure_after_relaxing_A": {"symbols": ["O", "O", "O", "O", "O", "O", "O", "O", "O", "O", "O", "O", "O", "O", "O", "O", "O", "O", "O", "O", "O", "O", "O", "O", "O", "O", "O", "O", "O", "O", "O", "O", "O", "Zr", "Zr", "Zr", "Zr", "Zr", "Zr", "Zr", "Zr", "Zr", "Zr", "Zr", "Ca", "Ca", "Ca", "Ca", "Ca", "Ca", "Ca", "Ca", "Ca", "Ca", "Ca", "O", "O", "O", "O", "O", "O", "O", "O", "O", "O", "O", "O", "O", "O", "O", "O", "O", "O", "O", "O", "O", "O", "O", "O", "O", "O", "O", "O", "O", "O", "O", "O", "O", "O", "O", "O", "O", "O", "O", "Zr", "Zr", "Zr", "Zr", "Zr", "Zr", "Zr", "Zr", "Zr", "Zr", "Zr", "Zr", "Zr", "Pb", "Pb", "Pb", "Pb", "Pb", "Pb", "Pb", "Pb", "Pb", "Pb", "Pb", "Pb", "Pb"], "cell": [[5.671, 0.0, 0.0], [0.0, 5.671, 0.0], [0.0, 0.0, 49.699447]], "positions": [[1.064251, 1.783745, 49.424705], [1.128148, 1.7058, 7.564826], [1.130682, 1.699673, 15.567684], [3.963648, 1.1297, 8.471356], [3.955065, 1.123349, 16.487154], [1.772247, 4.620395, 49.430645], [1.707352, 4.5413, 7.564826], [1.701018, 4.537518, 15.590399], [4.542852, 3.9652, 8.471356], [4.537356, 3.96873, 16.501667], [0.576084, 0.217453, 2.00833], [0.603674, 0.229431, 10.022614], [0.597219, 0.249173, 18.041168], [2.258641, 3.051464, 2.008228], [2.231826, 3.064931, 10.022614], [2.232052, 3.04453, 18.038322], [1.13473, 1.692534, 4.462818], [1.128148, 1.7058, 12.480401], [1.01945, 1.806669, 20.459844], [3.951691, 1.112474, 3.554033], [3.963648, 1.1297, 11.573872], [3.959805, 1.167867, 19.581219], [1.700918, 4.528106, 4.4618], [1.707352, 4.5413, 12.480401], [1.687618, 4.557595, 20.360725], [4.554657, 3.948114, 3.553062], [4.542852, 3.9652, 11.573872], [4.478689, 4.027857, 19.620263], [5.061628, 5.437655, 6.014388], [5.067326, 5.441569, 14.031659], [3.444833, 2.602407, 6.014403], [3.439174, 2.606069, 14.031659], [3.344679, 2.840616, 22.103899], [0.020624, -0.01638, 0.015316], [0.0, 0.0, 8.018091], [-0.005526, 0.008576, 16.034099], [2.8355, 2.8355, 8.018091], [2.832892, 2.830809, 16.03544], [-0.010022, -0.002564, 4.015167], [0.0, 0.0, 12.027136], [-0.000754, 0.021297, 20.025155], [2.84531, 2.832712, 4.015103], [2.8355, 2.8355, 12.027136], [2.796156, 2.806556, 20.042777], [2.883898, 5.410325, 1.971978], [2.89674, 5.409649, 10.022614], [2.891766, 5.388284, 18.048566], [5.623768, 2.575872, 1.971473], [5.60976, 2.574149, 10.022614], [5.596189, 2.605235, 18.081911], [2.767342, 0.259375, 6.008019], [2.77426, 0.261351, 14.031659], [0.068021, 3.094866, 6.008184], [0.06124, 3.096851, 14.031659], [0.014765, 3.092707, 22.159273], [1.09831, 1.741074, 23.80192], [1.107895, 1.725954, 32.471046], [1.107598, 1.729119, 40.977095], [3.935926, 1.101429, 24.464261], [3.943395, 1.109546, 32.897452], [3.944472, 1.113372, 41.404286], [3.996391, 1.183011, 0.420313], [1.673615, 4.505547, 23.890177], [1.727605, 4.561454, 32.471046], [1.728676, 4.564996, 40.979488], [4.573183, 3.944453, 24.417988], [4.563105, 3.945046, 32.897452], [4.56264, 3.948506, 41.40516], [4.51028, 4.017666, 0.419815], [0.346916, 0.017611, 26.305495], [0.314481, 0.044639, 34.811149], [0.318717, 0.049326, 43.317992], [2.509569, 2.878484, 26.301014], [2.521019, 2.880139, 34.811149], [2.515799, 2.881335, 43.318086], [1.115908, 1.721652, 28.663063], [1.107895, 1.725954, 37.151252], [1.110291, 1.733945, 45.676287], [3.947382, 1.107382, 28.212016], [3.943395, 1.109546, 36.724845], [3.956471, 1.134642, 45.204397], [1.727854, 4.555631, 28.655028], [1.727605, 4.561454, 37.151252], [1.727638, 4.571804, 45.666917], [4.561435, 3.951932, 28.196883], [4.563105, 3.945046, 36.724845], [4.550923, 3.96912, 45.201708], [5.286937, 5.465365, 22.115043], [5.358266, 5.625699, 30.556975], [5.356519, 5.626361, 39.064948], [5.335458, 5.668529, 47.571531], [3.154715, 2.796493, 30.55643], [3.149981, 2.790861, 39.064948], [3.170467, 2.859121, 47.571736], [-0.002051, 0.038929, 24.179581], [0.0, 0.0, 32.684249], [0.001697, 0.003401, 41.194235], [2.857456, 2.826812, 24.153531], [2.8355, 2.8355, 32.684249], [2.83401, 2.83834, 41.194281], [2.814451, 2.818118, 0.014689], [0.012811, 0.00787, 28.427721], [0.0, 0.0, 36.938049], [-0.00989, 0.00582, 45.450871], [2.833887, 2.830253, 28.422562], [2.8355, 2.8355, 36.938049], [2.845019, 2.839749, 45.451466], [2.836713, 5.554297, 26.337896], [2.809681, 5.57049, 34.811149], [2.811833, 5.577015, 43.311013], [0.012327, 2.797834, 26.295673], [0.025819, 2.73499, 34.811149], [0.023356, 2.744441, 43.30982], [2.82103, 0.072457, 22.122413], [2.864936, 0.094929, 30.562276], [2.861319, 0.10051, 39.064948], [2.832781, 0.038819, 47.548112], [5.647968, 2.936806, 30.56142], [5.645181, 2.93601, 39.064948], [5.671562, 2.889504, 47.549015]]}}, "run_times": ["r²SCAN relaxation of a strained layer in the DFT code, 4 runs (20 atoms): 23 to 94 s each on 16 vCPUs (AMD EPYC, Intel Xeon).", "r²SCAN bands and permittivity of a strained layer in the DFT code, 2 runs (20 atoms): 101 to 131 s each on 16 vCPUs (AMD EPYC, Intel Xeon).", "r²SCAN, HSE06, dielectric-dependent hybrid and spin–orbit levels of a strained layer in the DFT code, 2 runs (20 atoms): 105 to 266 s each on 16 vCPUs (AMD EPYC, Intel Xeon).", "r²SCAN relaxation of the superlattice (120 atoms): 161 s on 16 vCPUs (AMD EPYC)."]}